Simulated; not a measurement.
{"material": "amorphous Y₀.₇Al₀.₃O₁.₀₉N₀.₂₇ on monolayer WS₂", "family": "amorphous insulators on monolayer channels", "design": {"channel": "WS2", "host": "Y", "guest": "Al", "share": 0.3, "nitrogen": 0.2}, "what": "one periodic stack of amorphous Y₀.₇Al₀.₃O₁.₀₉N₀.₂₇ and monolayer WS₂, with two interfaces", "formula": "Al15W12Y35H8N14O58S24", "method": "A stack is periodic, with one perfect trigonal prismatic sheet of 12 formula units between the two faces of a film of the insulator. The film was melted and quenched alone by the learned potential PET-MAD, with every mass set to 25 u, and four hydrogens on each face, which extra anions balance (two H₂O in an oxide). Restraints kept it within 21 Å, the anions apart, and each hydrogen on an anion near its face. That potential, with D3's dispersion, laid the sheet on the film and set the stack's height. Then r²SCAN+rVV10 relaxed its atoms for up to about eight steps at Γ, and r²SCAN at one other k-point lined up the sheet and the film's middle by the potentials at their atoms. The insulator's edges are medians over 6 cells of the glass alone, which PET-MAD quenched and r²SCAN relaxed. They are from PBE0 with 1/ε∞ of exact exchange, in one snapshot of PET-MAD's zero-point and 300 K vibrations. The sheet is cut from the 2H crystal, as r²SCAN+rVV10 relaxes that. Its edges are the free sheet's in HSE06, each moved as spin–orbit coupling moves r²SCAN's. The code is our DFT code, but for the crystal, the spin–orbit shifts and the glass's ε∞, which are VASP's.", "check_against_measurements": {"summary": "This method failed its check, against 20 barriers for holes by photoemission on MoS₂ and WS₂ of one or more layers. A change of insulator was 1.31 eV off (root mean square), where 0.5 was allowed and predicting no change gives 1.28. The values were 1.0 eV off, and the worst, one each of TiO₂ and ZnO, 2.5 eV. Three changes of channel on silica were 0.95 eV off, against 0.57. Six conduction edges by internal photoemission were from 0.4 eV too low to 1.4 eV too high. These figures are from before hydrogen was tethered to the anions in the melt. The channel's gap, which the barrier for electrons subtracts, is unchecked, as are the density, the permittivity and the bonds.", "properties": {}}, "caveats": ["The barriers rest on the dipoles of the film's faces, which the potential and the assumed amount of hydrogen set, and the standard errors leave that out. The potential feels no long-range field, and nothing keeps a film unpolarised. So a stack's barriers are for the film's middle, between faces whose own can differ by 2 eV. An insulator that is grown on a sheet may meet it quite differently, and its screening of the sheet's gap isn't included.", "A stack has a gap if r²SCAN gives it over 0.3 eV at its one k-point. The others are averaged in, and the mean is unsound if they are the majority.", "By our own rule, a cell is partly crystallised if its cations' strongest Bragg peak is over half a perfect crystal's. Glassy ones have 0.15 to 0.4 of it, and some lie between.", "The hybrid's gaps of these glasses can miss those of real films by about 2 eV either way. Silica's is 9.9 eV against a measured 8.9 (Afanas'ev and Stesmans, 2000).", "The quick quench leaves defects in some films, such as molecules of water, or silicon with under four anions."], "against_photoemission": "This very pair wasn't compared. In the check's Y₂O₃ on monolayer WS₂, the barrier for holes is 1.40 eV below one group's measured value. Nitrogen moves the valence edge, and this design may miss by another amount.", "this_stack": {"electron_barrier_ev": 3.13, "hole_barrier_ev": -0.758, "r2scan_gap_at_one_k_point_ev": 0.409}, "mean_of_all_stacks": {"electron_barrier_ev": 2.818, "hole_barrier_ev": -0.444, "percent_with_a_gap": 75.0}, "partly_crystallised": false, "strongest_bragg_peak_of_the_cations": 0.187, "closest_pair_across_without_hydrogen": {"atoms": "S–O", "angstrom": 2.88}, "hydrogens_on_no_anion": 0, "oxygens_with_two_or_more_hydrogens": 0, "quench_ps": 14.7, "structure_from_learned_potential": {"lattice_angstrom": [[10.97, 0.0, 0.0], [-5.485, 9.5, 0.0], [0.0, 0.0, 25.145]], "sites_fractional": [["W", 0.1421, 0.6832, 0.0612], ["S", 0.8093, 0.3482, 0.9976], ["S", 0.8097, 0.3491, 0.1223], ["W", 0.3112, 0.0155, 0.061], ["S", 0.9773, 0.6833, 0.9986], ["S", 0.9758, 0.6814, 0.1236], ["W", 0.1431, 0.181, 0.0597], ["S", 0.8122, 0.8494, 0.9985], ["S", 0.8095, 0.848, 0.1229], ["W", 0.3105, 0.5172, 0.0589], ["S", 0.9767, 0.1811, 0.9976], ["S", 0.9783, 0.1831, 0.1226], ["W", 0.4784, 0.8485, 0.06], ["S", 0.1403, 0.517, 0.9998], ["S", 0.1411, 0.5131, 0.1211], ["W", 0.4776, 0.348, 0.0588], ["S", 0.1438, 0.0133, 0.9992], ["S", 0.145, 0.017, 0.1232], ["W", 0.6437, 0.6818, 0.0596], ["S", 0.3095, 0.3476, 0.997], ["S", 0.3104, 0.352, 0.1187], ["W", 0.8104, 0.0149, 0.0606], ["S", 0.4773, 0.6827, 0.9969], ["S", 0.4766, 0.6809, 0.1216], ["W", 0.6436, 0.1813, 0.0603], ["S", 0.31, 0.8484, 0.9989], ["S", 0.3122, 0.8477, 0.1225], ["W", 0.8098, 0.5152, 0.06], ["S", 0.4764, 0.1792, 0.9975], ["S", 0.4778, 0.1828, 0.1225], ["W", 0.9771, 0.8485, 0.0613], ["S", 0.6442, 0.5155, 0.9968], ["S", 0.6419, 0.5145, 0.1215], ["W", 0.9738, 0.3465, 0.0599], ["S", 0.6447, 0.0151, 0.9981], ["S", 0.6438, 0.0151, 0.1229], ["Y", 0.7812, 0.3744, 0.3107], ["O", 0.0781, 0.7674, 0.8109], ["O", 0.3419, 0.5428, 0.6706], ["Al", 0.5668, 0.9217, 0.7581], ["O", 0.4427, 0.9773, 0.7782], ["Al", 0.3535, 0.9395, 0.3936], ["Y", 0.0599, 0.411, 0.2421], ["N", 0.3464, 0.6379, 0.3232], ["Y", 0.3755, 0.7512, 0.2464], ["Al", 0.7169, 0.5902, 0.6455], ["O", 0.8422, 0.9011, 0.7396], ["O", 0.2876, 0.6292, 0.4579], ["O", 0.0491, 0.158, 0.8117], ["Y", 0.3559, 0.0879, 0.257], ["N", 0.8262, 0.5333, 0.6078], ["Y", 0.5851, 0.5005, 0.4361], ["Y", 0.0688, 0.6717, 0.619], ["Y", 0.6094, 0.214, 0.754], ["O", 0.7468, 0.1883, 0.3487], ["O", 0.6331, 0.3784, 0.3814], ["Al", 0.5085, 0.78, 0.3519], ["O", 0.1233, 0.1123, 0.3969], ["O", 0.3229, 0.4126, 0.8104], ["Y", 0.425, 0.6354, 0.5918], ["O", 0.7027, 0.3892, 0.8104], ["N", 0.5107, 0.9119, 0.4027], ["O", 0.7492, 0.1774, 0.4543], ["Al", 0.4242, 0.6948, 0.7121], ["O", 0.2657, 0.4124, 0.5664], ["O", 0.1823, 0.7896, 0.374], ["O", 0.8874, 0.1415, 0.6231], ["Y", 0.2659, 0.7792, 0.5069], ["Y", 0.9892, 0.7364, 0.4309], ["Y", 0.8746, 0.8155, 0.5405], ["Y", 0.7713, 0.936, 0.6644], ["N", 0.2695, 0.2079, 0.6572], ["O", 0.7529, 0.9115, 0.5162], ["Y", 0.2083, 0.2459, 0.8773], ["O", 0.4683, 0.3203, 0.7433], ["O", 0.9588, 0.372, 0.5128], ["Y", 0.3059, 0.0054, 0.848], ["Al", 0.1726, 0.1701, 0.3327], ["Y", 0.2913, 0.5994, 0.8222], ["N", 0.3455, 0.2786, 0.225], ["O", 0.2993, 0.7849, 0.871], ["Al", 0.4907, 0.2572, 0.3454], ["Y", 0.071, 0.7833, 0.2986], ["Y", 0.2373, 0.2339, 0.7482], ["O", 0.8997, 0.7501, 0.3579], ["O", 0.2043, 0.4474, 0.8931], ["O", 0.0758, 0.0072, 0.5742], ["N", 0.8257, 0.8721, 0.2797], ["O", 0.3559, 0.2985, 0.3431], ["Al", 0.9626, 0.0489, 0.4288], ["O", 0.366, 0.129, 0.56], ["Y", 0.5437, 0.4413, 0.8182], ["Y", 0.2228, 0.8528, 0.7291], ["O", 0.5639, 0.2795, 0.2804], ["Al", 0.1687, 0.5053, 0.6961], ["O", 0.1483, 0.0273, 0.2911], ["N", 0.603, 0.6946, 0.3854], ["O", 0.2868, 0.5354, 0.2213], ["O", 0.3998, 0.0727, 0.3458], ["O", 0.8417, 0.2576, 0.2479], ["Y", 0.5632, 0.7869, 0.469], ["Y", 0.985, 0.9224, 0.8128], ["Y", 0.3588, 0.4525, 0.2869], ["O", 0.2508, 0.9226, 0.6419], ["Y", 0.1999, 0.0891, 0.4849], ["O", 0.0265, 0.4711, 0.8179], ["Y", 0.4829, 0.0026, 0.6178], ["O", 0.0185, 0.7015, 0.7011], ["N", 0.5644, 0.2021, 0.6677], ["O", 0.9826, 0.9154, 0.4641], ["Al", 0.6948, 0.0598, 0.3976], ["Y", 0.532, 0.124, 0.4955], ["N", 0.2498, 0.6562, 0.74], ["Y", 0.7909, 0.0689, 0.2898], ["Al", 0.705, 0.7316, 0.7602], ["O", 0.7369, 0.7534, 0.6191], ["N", 0.5395, 0.8724, 0.679], ["O", 0.8396, 0.3605, 0.7262], ["O", 0.6079, 0.3561, 0.5009], ["O", 0.7788, 0.6917, 0.8152], ["Al", 0.7795, 0.8129, 0.3551], ["Al", 0.9143, 0.3446, 0.4424], ["O", 0.7227, 0.0828, 0.7651], ["O", 0.0416, 0.7154, 0.5282], ["N", 0.3121, 0.9784, 0.4601], ["Y", 0.9342, 0.2577, 0.7756], ["O", 0.3464, 0.3235, 0.472], ["N", 0.0166, 0.5482, 0.2953], ["O", 0.4935, 0.9123, 0.5302], ["Y", 0.8344, 0.1309, 0.5343], ["Y", 0.122, 0.2814, 0.6267], ["Y", 0.1955, 0.4003, 0.4803], ["Y", 0.8836, 0.5681, 0.7674], ["O", 0.4004, 0.2348, 0.8579], ["Al", 0.4657, 0.2977, 0.6716], ["Al", 0.2293, 0.0587, 0.6122], ["O", 0.7857, 0.6388, 0.4786], ["O", 0.1277, 0.0116, 0.8802], ["O", 0.1045, 0.3253, 0.7167], ["Y", 0.8339, 0.489, 0.5204], ["O", 0.0557, 0.464, 0.6412], ["O", 0.6748, 0.1762, 0.5693], ["O", 0.2802, 0.7105, 0.5879], ["N", 0.5366, 0.7354, 0.7735], ["O", 0.0214, 0.1658, 0.486], ["O", 0.7121, 0.6048, 0.7166], ["O", 0.2605, 0.861, 0.2475], ["O", 0.5153, 0.5977, 0.5173], ["O", 0.1287, 0.2885, 0.2959], ["Y", 0.4522, 0.3688, 0.5516], ["O", 0.5386, 0.4557, 0.6317], ["O", 0.06, 0.362, 0.4087], ["Y", 0.7985, 0.3239, 0.6393], ["O", 0.9276, 0.5081, 0.4273], ["O", 0.1967, 0.0205, 0.7714], ["Y", 0.1542, 0.5697, 0.3707], ["O", 0.5762, 0.8861, 0.2899], ["N", 0.8156, 0.9901, 0.3825], ["H", 0.2571, 0.2539, 0.2041], ["H", 0.4268, 0.3277, 0.199], ["H", 0.7723, 0.8103, 0.2482], ["H", 0.9315, 0.9149, 0.2729], ["H", 0.1035, 0.728, 0.8405], ["H", 0.1748, 0.4716, 0.9256], ["H", 0.3012, 0.7739, 0.9091], ["H", 0.0062, 0.4571, 0.8554]]}, "structure_after_r2scan": {"lattice_angstrom": [[10.97, 0.0, 0.0], [-5.485, 9.5, 0.0], [0.0, 0.0, 25.145]], "sites_fractional": [["W", 0.1773, 0.7625, 0.0583], ["S", 0.8459, 0.4278, 0.9964], ["S", 0.8447, 0.4278, 0.1216], ["W", 0.3458, 0.0961, 0.0584], ["S", 0.0109, 0.7615, 0.9956], ["S", 0.0117, 0.7619, 0.1213], ["W", 0.1801, 0.2624, 0.0596], ["S", 0.8436, 0.9275, 0.9964], ["S", 0.8449, 0.9266, 0.1217], ["W", 0.345, 0.5946, 0.0585], ["S", 0.0108, 0.2597, 0.9977], ["S", 0.0125, 0.2617, 0.1221], ["W", 0.5121, 0.9283, 0.0583], ["S", 0.1774, 0.5953, 0.9969], ["S", 0.1791, 0.5973, 0.1211], ["W", 0.5125, 0.4272, 0.059], ["S", 0.1788, 0.0971, 0.9965], ["S", 0.178, 0.0929, 0.1209], ["W", 0.6776, 0.7607, 0.059], ["S", 0.3472, 0.4272, 0.9966], ["S", 0.3473, 0.4311, 0.1205], ["W", 0.8442, 0.0933, 0.0597], ["S", 0.5117, 0.761, 0.9961], ["S", 0.51, 0.7611, 0.1215], ["W", 0.6792, 0.2606, 0.0586], ["S", 0.3453, 0.9294, 0.9959], ["S", 0.3454, 0.9289, 0.1206], ["W", 0.846, 0.5948, 0.0587], ["S", 0.5132, 0.2616, 0.996], ["S", 0.513, 0.26, 0.121], ["W", 0.011, 0.9277, 0.0582], ["S", 0.6787, 0.5945, 0.9965], ["S", 0.6791, 0.5944, 0.1214], ["W", 0.0117, 0.4285, 0.0593], ["S", 0.6797, 0.0943, 0.9963], ["S", 0.6773, 0.0936, 0.1217], ["Y", 0.7689, 0.3517, 0.3117], ["O", 0.0747, 0.7502, 0.8121], ["O", 0.3351, 0.5212, 0.6717], ["Al", 0.56, 0.9012, 0.7591], ["O", 0.4333, 0.9555, 0.7791], ["Al", 0.344, 0.9159, 0.3939], ["Y", 0.049, 0.3881, 0.2457], ["N", 0.331, 0.612, 0.3235], ["Y", 0.3557, 0.7269, 0.2486], ["Al", 0.7055, 0.5649, 0.6467], ["O", 0.8347, 0.8824, 0.7394], ["O", 0.272, 0.6044, 0.4576], ["O", 0.0409, 0.1369, 0.8129], ["Y", 0.3366, 0.0702, 0.2576], ["N", 0.8165, 0.5098, 0.6092], ["Y", 0.5745, 0.4757, 0.4369], ["Y", 0.0606, 0.6488, 0.62], ["Y", 0.6017, 0.1933, 0.7551], ["O", 0.7304, 0.1604, 0.3476], ["O", 0.6214, 0.353, 0.3811], ["Al", 0.4958, 0.7533, 0.3521], ["O", 0.1146, 0.0913, 0.3976], ["O", 0.3125, 0.3924, 0.8114], ["Y", 0.4174, 0.6118, 0.5925], ["O", 0.6935, 0.3714, 0.8109], ["N", 0.5004, 0.8871, 0.4019], ["O", 0.7396, 0.1529, 0.4541], ["Al", 0.4173, 0.6738, 0.7131], ["O", 0.257, 0.3882, 0.5668], ["O", 0.1723, 0.7664, 0.3744], ["O", 0.8779, 0.1209, 0.6238], ["Y", 0.2565, 0.7565, 0.5077], ["Y", 0.9797, 0.7133, 0.4323], ["Y", 0.8647, 0.7904, 0.5416], ["Y", 0.7647, 0.9129, 0.6632], ["N", 0.2591, 0.1825, 0.6578], ["O", 0.7436, 0.8884, 0.5178], ["Y", 0.2012, 0.2257, 0.8763], ["O", 0.4578, 0.2975, 0.7428], ["O", 0.9481, 0.3484, 0.5136], ["Y", 0.2961, 0.9826, 0.8468], ["Al", 0.1582, 0.1477, 0.3332], ["Y", 0.2846, 0.5803, 0.8222], ["N", 0.342, 0.2687, 0.219], ["O", 0.2935, 0.7662, 0.8726], ["Al", 0.4802, 0.2313, 0.3449], ["Y", 0.06, 0.7616, 0.3007], ["Y", 0.2279, 0.2114, 0.7483], ["O", 0.8917, 0.7304, 0.3592], ["O", 0.1952, 0.4278, 0.8968], ["O", 0.0629, 0.9816, 0.5761], ["N", 0.8097, 0.8433, 0.2793], ["O", 0.3441, 0.27, 0.3392], ["Al", 0.9534, 0.0257, 0.4296], ["O", 0.3548, 0.1063, 0.56], ["Y", 0.5361, 0.4255, 0.8144], ["Y", 0.2159, 0.8334, 0.7288], ["O", 0.5531, 0.2567, 0.2795], ["Al", 0.1619, 0.4831, 0.6965], ["O", 0.1307, 0.0064, 0.2903], ["N", 0.5899, 0.6669, 0.3839], ["O", 0.2754, 0.5129, 0.2193], ["O", 0.3871, 0.0468, 0.345], ["O", 0.8323, 0.2319, 0.2461], ["Y", 0.5555, 0.7653, 0.4697], ["Y", 0.9762, 0.9015, 0.8139], ["Y", 0.3507, 0.4335, 0.2881], ["O", 0.2422, 0.8987, 0.6414], ["Y", 0.1916, 0.0666, 0.4853], ["O", 0.019, 0.4523, 0.8188], ["Y", 0.4739, 0.9782, 0.618], ["O", 0.0104, 0.6828, 0.702], ["N", 0.5548, 0.1774, 0.6683], ["O", 0.9735, 0.8926, 0.4651], ["Al", 0.6846, 0.0356, 0.3977], ["Y", 0.5235, 0.1016, 0.4963], ["N", 0.2413, 0.6347, 0.7405], ["Y", 0.7743, 0.0414, 0.2894], ["Al", 0.6985, 0.7136, 0.7607], ["O", 0.7233, 0.726, 0.6197], ["N", 0.5341, 0.852, 0.681], ["O", 0.8309, 0.3387, 0.7272], ["O", 0.5993, 0.3336, 0.5015], ["O", 0.7746, 0.676, 0.8157], ["Al", 0.768, 0.7882, 0.3555], ["Al", 0.9041, 0.3207, 0.4436], ["O", 0.7131, 0.0631, 0.7697], ["O", 0.0318, 0.6917, 0.5291], ["N", 0.3034, 0.9557, 0.4602], ["Y", 0.9254, 0.2371, 0.7763], ["O", 0.3388, 0.3017, 0.4716], ["N", 0.0044, 0.5274, 0.2957], ["O", 0.4845, 0.8882, 0.5301], ["Y", 0.8262, 0.1081, 0.5351], ["Y", 0.1122, 0.2577, 0.6269], ["Y", 0.1864, 0.3774, 0.4813], ["Y", 0.8772, 0.5481, 0.7677], ["O", 0.3904, 0.2139, 0.8568], ["Al", 0.4552, 0.2722, 0.6715], ["Al", 0.219, 0.0346, 0.6123], ["O", 0.7762, 0.6154, 0.4793], ["O", 0.1198, 0.9911, 0.8821], ["O", 0.0954, 0.3027, 0.7172], ["Y", 0.8249, 0.4659, 0.5214], ["O", 0.0478, 0.4417, 0.6419], ["O", 0.6651, 0.1524, 0.5697], ["O", 0.273, 0.6877, 0.5887], ["N", 0.5283, 0.7132, 0.7752], ["O", 0.0128, 0.1433, 0.4867], ["O", 0.7014, 0.5817, 0.7184], ["O", 0.2482, 0.8448, 0.2458], ["O", 0.5053, 0.5742, 0.517], ["O", 0.1213, 0.2706, 0.2969], ["Y", 0.4431, 0.3454, 0.552], ["O", 0.5277, 0.4312, 0.6325], ["O", 0.0481, 0.3364, 0.4092], ["Y", 0.7892, 0.2995, 0.6398], ["O", 0.9164, 0.4831, 0.4277], ["O", 0.1874, 0.9992, 0.7722], ["Y", 0.1411, 0.5456, 0.3733], ["O", 0.5608, 0.8568, 0.2886], ["N", 0.8054, 0.9658, 0.3831], ["H", 0.2664, 0.2752, 0.1981], ["H", 0.4355, 0.3348, 0.2011], ["H", 0.7496, 0.7813, 0.249], ["H", 0.9137, 0.8851, 0.2698], ["H", 0.0963, 0.7045, 0.8405], ["H", 0.1557, 0.455, 0.9253], ["H", 0.295, 0.7506, 0.9103], ["H", 0.9954, 0.4376, 0.8561]]}, "definitions": "The barrier for holes is the channel's valence edge less the insulator's, and that for electrons is the insulator's conduction edge less the channel's. By our own rule, the glass's valence edge passes over one filled level for every 20 anions, which in oxides usually puts it 0.2 to 0.7 eV under the highest, and with nitrogen can put it further. Its conduction edge passes over up to as many empty levels that are spread over fewer than ten atoms.", "run_times": ["r²SCAN and HSE06 on the channel in our DFT code, 2 runs (3 to 12 atoms): 22 to 28 s each on 16 vCPUs (AMD EPYC, Intel Xeon).", "melt, quench and vibrations of the glass with PET-MAD, 6 runs (104 atoms): 1,314 to 2,002 s each on 4 vCPUs (AMD EPYC, Intel Xeon).", "r²SCAN relaxation of the glass in our DFT code, 6 runs (104 atoms): 103 to 409 s each on 16 vCPUs (AMD EPYC, Intel Xeon).", "levels of the glass in our DFT code, once with HSE06 and twice with dielectric-dependent PBE0, 6 runs (104 atoms): 169 to 601 s each on 16 vCPUs (AMD EPYC, Intel Xeon).", "melt and quench of the film with PET-MAD, 16 runs (130 atoms): 887 to 4,078 s each on 4 vCPUs (AMD EPYC, Intel Xeon).", "relaxation of the sheet on the film with PET-MAD and D3, 16 runs (166 atoms): 434 to 767 s each on 4 vCPUs (AMD EPYC).", "r²SCAN+rVV10 relaxation of the stack in our DFT code, 16 runs (166 atoms): 81 to 273 s each on 16 vCPUs (AMD EPYC, Intel Xeon)."]}